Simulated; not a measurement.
{"formula": "Ca5ZnPb3", "space_group": "P6_3/mcm", "property": "orbital make-up of the electronic states", "method": {"name": "r²SCAN, with Löwdin's projections of the states", "program": "our DFT code", "known_error": "In our tests on 61 crystals, our DFT code and VASP agreed within 0.05 eV on a centre and 1 point on a share nine times in ten, but another choice of orbitals often changes a share by 10 to 60% of itself, and typically moves a centre by 0.1 eV, or by 0.3 for an early metal's d and 0.7 for a metal's p."}, "notes": ["Our DFT code projects the states on free atoms' orbitals, made orthogonal by Löwdin's method, and our own script averages over energy, so counts and shares are approximate.", "A shell's centre is the mean energy of the middle 80% of its filled states, over all its element's atoms, and its marks are the means around their 10% and 90% points. Its count includes its share of the bonds, so a formally empty shell has one too.", "In our tests against measurement (in arXiv:1505.05245 and arXiv:2007.11150), r²SCAN put the d states of Zn and Cd 1.6 to 3.2 eV too high.", "Energies are from the Fermi level, and states are counted down to −17 eV. A shell may have gaps between its marks, so its centre is a mean and needn't be a level. Weight in a distant band can pull a mark far out, and the centre too.", "Densities of states are of both spins, and are converged to about 5%, except beside narrow peaks and in dips. Those at the Fermi level are averaged over about 0.1 eV, so beside a steep edge they take in its tail.", "The rest of the states lies in shells that aren't named, such as most elements' outer s, or in no orbital, as between the atoms. Most metals' empty p shells aren't projected on, so their neighbours' counts and shares take in part of that weight.", "The empty d shell of Ca is projected on for the shares, and not for the counts.", "The d shell of Ca is wide enough to take in part of the neighbours' states, so its weight at the Fermi level can be too high.", "These states are calculated without spin–orbit coupling, which would split Pb 6p."], "values": {"filled_shells": {"Zn 3d": {"electrons_per_atom": 10.0, "centre_eV": -7.34, "lower_mark_eV": -7.4, "upper_mark_eV": -7.3}, "Pb 6s": {"electrons_per_atom": 1.8, "centre_eV": -8.3, "lower_mark_eV": -8.8, "upper_mark_eV": -6.6}, "Pb 6p": {"electrons_per_atom": 4.0, "centre_eV": -1.33, "lower_mark_eV": -2.7, "upper_mark_eV": -0.3}}, "states_at_the_fermi_level_per_eV_per_atom": 0.73, "mean_states_per_eV_per_atom_in_ranges_from_the_fermi_level": {"−1.5 to 0 eV": 0.71, "−0.3 to 0 eV": 0.6, "0 to 0.3 eV": 0.6, "0 to 1.5 eV": 0.42}, "shares_at_the_fermi_level_percent": {"Pb 6p": 50, "Ca 3d": 40, "Pb 6s": 1, "the rest": 9}, "states_at_the_fermi_level_per_eV_per_atom_of_its_element": {"Ca 3d": 0.53, "Zn 3d": 0.009, "Pb 6s": 0.012, "Pb 6p": 1.08}}, "structure": {"cell": {"a": 9.488, "c": 6.855}, "sites": [["Ca", "4d", "1/3", "2/3", 0], ["Ca", "6g", 0.2716, 0, 0.25], ["Zn", "2b", 0, 0, 0], ["Pb", "6g", 0.6153, 0, 0.25]], "relaxed_in": "r²SCAN", "starting_structure": "a calculated one from the Materials Cloud three-dimensional crystals database, as copied in the data set Massive Atomic Diversity"}, "ground_state": {"method": "r²SCAN", "program": "our DFT code", "energy_above_hull_meV_per_atom": 53, "magnetic_order": "none"}, "notes_on_the_results": {"notes": ["Within 1.5 eV of the Fermi level the density of states, per eV and atom and averaged over about 0.1 eV, is highest (0.92) at −0.95 eV. It stays above half of that from −1.83 to +0.28 eV, which reaches beyond those 1.5 eV. Within 1.5 eV of the Fermi level it is lowest (0.10) at +0.55 eV."]}, "run_times": {"this_property": ["Our DFT code, r²SCAN single point with density of states, 2 runs (18 atoms, 5×5×5 k-mesh, 640-point k-mesh for the density of states): 32 to 37 s each on 16 vCPUs (AMD EPYC).", "Of these, the runs added for the analysis of the shells (methods run: r²SCAN) used 9.9 vCPU-minutes.", "Of these, the runs added for the analysis of the Fermi level (methods run: r²SCAN) used 8.5 vCPU-minutes.", "A calculation may also rest on runs that weren't added for it."]}}